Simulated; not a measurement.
{"formula": "ZrSCl3", "space_group": "P2/c", "property": "Bader charges", "method": {"name": "r²SCAN+rVV10, with Bader's analysis of the density", "program": "our DFT code", "known_error": "In our tests on over 100 crystals, our DFT code's and VASP's mean charges of an element differed by 0.01 e in the median, and by about 0.3 e at most, in perchlorates, where our DFT code's match a calculation with all the electrons."}, "notes": ["Sites are numbered by element in the order of the structure's list, and are given only where an element's atoms differ by 0.05 e or more.", "A Bader charge is not an oxidation state: in a salt it's usually smaller, and in an alloy it also counts how the atoms share the space.", "Our own script averages the atoms' charges, and gives any maximum of the density on a bond between two like atoms of a non-metal or metalloid to those atoms.", "The remaining notes are on the crystal's structure and ground state.", "The gap of a halide in r²SCAN+rVV10 is typically 25 to 35% too narrow, by our tests."], "values": {"mean_charges_e": {"Zr": 2.29, "S": -0.42, "Cl": -0.62}, "charges_of_unlike_sites_e": {"Cl1": -0.64, "Cl2": -0.65, "Cl3": -0.57}, "mean_basin_volumes_Å3": {"Zr": 12.2, "S": 26.6, "Cl": 30.0}}, "structure": {"cell": {"a": 6.395, "b": 6.704, "c": 12.438, "beta": 100.17}, "sites": [["Zr", "4g", 0.0975, 0.1506, 0.1368], ["S", "4g", 0.1457, 0.4124, 0.3008], ["Cl", "4g", 0.162, 0.1824, 0.544], ["Cl", "4g", 0.2463, 0.0525, 0.8021], ["Cl", "4g", 0.3648, 0.3173, 0.066]], "relaxed_in": "r²SCAN+rVV10", "starting_structure": "a calculated one from the Alexandria database"}, "ground_state": {"method": "r²SCAN+rVV10", "program": "our DFT code", "energy_above_hull_meV_per_atom": 63, "magnetic_order": "none"}, "run_times": {"this_property": ["Our DFT code, r²SCAN+rVV10 single point with Bader charges (20 atoms, 72 k-points): 18 s on 16 vCPUs (Intel Xeon)."]}}